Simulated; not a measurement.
{"formula": "CrMoF6", "space_group": "R-3", "property": "electronic permittivity and Born charges", "method": {"name": "HSE06 perturbation theory, with the ions held, on the structure from r²SCAN+U (U = 1 eV on Cr and 2.7 eV on Mo), in its magnetic order and averaged over that order's domains", "program": "dft", "known_error": "In our tests of HSE06 on 15 magnetic insulators, beside four in which it gave no value or didn't finish, the electronic permittivity was typically 6% from the measured one, and no crystal's mean error was much over 10%, except in two compounds of Eu, whose values were 20 and 51% too high, but no tested crystal had a moment on a 4d or 5d metal."}, "notes": ["The indices and the reflectance, at normal incidence, hold well below the gap and above the vibrations, and the polarisability is by Clausius and Mossotti's relation. A single permittivity is a mean over directions, and the single index and the reflectance follow from the mean electronic permittivity. The principal indices are listed lowest first, and the birefringence is their spread.", "Tensors have x along a and y in the plane of a and b, and a Born tensor is that of the atom at its site's listed position, with a row for each direction of the field.", "The structure's stability wasn't tested in HSE06.", "The remaining notes are on the crystal's structure and ground state.", "The gap in r²SCAN+U may be too narrow, but a U on Mo or W can also open a gap in a crystal that is really a metal.", "r²SCAN+U can choose the wrong magnetic order, or give one to a crystal that really has none."], "structure": {"cell": {"a": 5.067, "c": 13.883}, "sites": [["Cr", "3a", 0, 0, 0], ["Mo", "3b", 0, 0, 0.5], ["F", "18f", 0.0156, 0.3725, 0.7467]], "relaxed_in": "r²SCAN+U (U = 1 eV on Cr and 2.7 eV on Mo)", "starting_structure": "a calculated one from the Materials Project"}, "values": {"electronic_permittivity": 2.63, "refractive_index": 1.62, "principal_refractive_indices": [1.61, 1.61, 1.643], "birefringence": 0.034, "reflectance_below_the_gap": 0.056, "electronic_polarisability_Å3_per_formula_unit": 8.64, "electronic_permittivity_tensor": [[2.59, 0, 0], [0, 2.59, 0], [0, 0, 2.7]], "born_charges_e": [{"site": "Cr", "mean": 3.57, "tensor": [[3.46, 0.5, 0], [-0.5, 3.46, 0], [0, 0, 3.8]]}, {"site": "Mo", "mean": 3.55, "tensor": [[3.47, -0.4, 0], [0.4, 3.47, 0], [0, 0, 3.71]]}, {"site": "F", "mean": -1.19, "tensor": [[-1.43, -0.48, 0.81], [-0.44, -0.88, 0.46], [0.8, 0.47, -1.25]]}]}, "ground_state": {"method": "r²SCAN+U", "program": "dft", "energy_above_hull_meV_per_atom": 0, "magnetic_order": "ferrimagnetic"}, "notes_on_the_results": {"notes": ["The remaining notes are on the crystal's structure and ground state.", "The crystal's relaxation began in space group P-1 with 8 atoms in the primitive cell, and ended within 0.03 Å of the higher symmetry of space group R-3."]}, "run_times": {"this_property": ["HSE06 single point (8 atoms, 3×3×3 k-mesh, spin-polarised): 12 s on 16 vCPUs (AMD EPYC).", "HSE06 DFPT permittivity and Born charges with their ground state (8 atoms, 3×3×3 k-mesh, 4×4×4 k-mesh for the field's response in a reduced basis, 384-point k-mesh for the sum of the electric susceptibility, 3×3×3 k-mesh for the exact exchange in that response, spin-polarised): 28 min on 16 vCPUs (AMD EPYC).", "Together these used 7.5 vCPU-hours."]}}